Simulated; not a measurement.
{"formula": "SrCa2Mg2", "space_group": "P4/mbm", "property": "relaxed structure and formation energy", "method": {"name": "r²SCAN", "program": "dft", "known_error": "On alloys and other crystals with few anions or none in our tests, it missed measured formation enthalpies by 0.05 eV per atom and volumes by 1.5% on average. Its competing phases and elements may have used any of our builds. Put on one zero, their energies agreed within 0.13 meV per atom in nine of ten, but about one magnetic run in fifty ended in another state."}, "notes": ["A learned potential took the relaxation's first steps, and DFT finished it. No distortion of lower symmetry was looked for, except any that an order of spins or orbitals brings, so the crystal may be unstable against one.", "The hull is built from a list of measured and predicted phases of these elements, in the same method. Most of those were relaxed by a learned potential and then loosely by DFT, which in a few left the potential's cell as it was.", "The states at the Fermi level are averaged over about 0.1 eV.", "The formation energy is relative to fcc Sr (ferromagnetic in r²SCAN, unlike the real metal; the moments lower that metal by about 8 meV per Sr atom), fcc Ca and hcp Mg."], "caution": "Some of these results are doubtful; see the notes after them.", "values": {"formation_energy_eV_per_atom": -0.014, "energy_above_hull_meV_per_atom": 68, "cohesive_energy_eV_per_atom": 1.89, "band_gap_eV": 0.0, "states_at_fermi_level_per_eV_per_atom": 0.86, "unenhanced_sommerfeld_coefficient_mJ_per_K2_per_mol_of_atoms": 2.02, "density_g_per_cm3": 2.04, "volume_Å3_per_atom": 35.27, "magnetic_order": "none", "dimensions_of_bonding": 3, "is_polar": false, "nearest_neighbours_Å": {"Ca–Mg": 3.38, "Sr–Sr": 3.74}, "neighbours": {"Sr": "2 Sr at 3.74 Å, 4 Ca at 3.81 Å and 8 Mg at 4.08 Å", "Ca": "6 Mg (2 at 3.38 and 4 at 3.44 Å), 3 Ca (1 at 3.59 and 2 at 3.74 Å) and 2 Sr at 3.81 Å", "Mg": "6 Ca (2 at 3.38 and 4 at 3.44 Å), 2 Mg at 3.74 Å and 4 Sr at 4.08 Å"}, "lowest_mixture_of_other_formulas": [{"formula": "CaMg2", "space_group": "P6_3/mmc", "share_of_atoms": 0.6, "formation_energy_eV_per_atom": -0.131, "structure_is_from": "the Materials Project"}, {"formula": "Sr2Ca", "space_group": "P-3m1", "share_of_atoms": 0.3, "formation_energy_eV_per_atom": -0.01, "structure_is_from": "our own calculations"}, {"formula": "Ca", "share_of_atoms": 0.1}], "energy_above_that_mixture_meV_per_atom": 68}, "structure": {"cell": {"a": 9.713, "c": 3.738}, "sites": [["Sr", "2a", 0, 0, 0], ["Ca", "4g", 0.1305, 0.6305, 0], ["Mg", "4h", 0.3355, 0.8355, 0.5]], "relaxed_in": "r²SCAN", "before_relaxation": {"source": "a calculated one from the Alexandria database", "space_group": "P4/mbm", "cell": {"a": 9.703, "c": 3.726}, "sites": [["Sr", "2a", 0, 0, 0], ["Ca", "4g", 0.1298, 0.6298, 0], ["Mg", "4h", 0.3343, 0.8343, 0.5]]}}, "notes_on_the_results": {"notes": ["Another structure of this formula, one from Alexandria in space group P2_1/m, lies 14 meV per atom below the crystal. That structure has a formation energy of −0.028 eV per atom and 36.3 Å³ per atom, and is listed with 10 atoms in its primitive cell. On its own mesh of k-points, that structure's gap is zero in r²SCAN.", "No moments survive from a start with parallel spins."]}, "run_times": {"relaxation_and_ground_state": ["The learned potential PET-MAD, first guess at the structure, which DFT may not use (10 atoms): 14 s on 4 vCPUs (AMD EPYC).", "r²SCAN single point, 3 runs (10 atoms): from 12 s (90 k-points, spin-polarised, light settings) to 19 s (24 k-points, spin-polarised) on 4 vCPUs (Intel Xeon), summing to 44 s.", "r²SCAN relaxation, 2 runs (10 atoms): 7 s (252 k-points, 3 steps) and 14 s (108 k-points, 5 steps) on 16 vCPUs.", "r²SCAN single point with band energies (10 atoms, 126 k-points, bands at 87 k-points): 17 s on 16 vCPUs (Intel Xeon).", "Together these used 14 vCPU-minutes."]}}